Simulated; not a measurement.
{"defect": "interstitial O", "place": "5.6 Å into the orthorhombic HfO₂ from interface 2, orthorhombic HfO₂(100) over amorphous SiO₂", "stack": "orthorhombic HfO₂(100) on amorphous SiO₂", "series": ["interstitial O in a stack of orthorhombic HfO₂(100) on amorphous SiO₂, by its depth at interface 1, orthorhombic HfO₂(100) under amorphous SiO₂", "interstitial O beside site 57 in a stack of orthorhombic Hf₀.₅Zr₀.₅O₂(100) on amorphous SiO₂, and in stacks of the same bonding, by the share of Zr among Hf and Zr"], "model": "The clean cell has 261 atoms and is 11.3 × 11.3 Å in the plane. It repeats 13 Å of orthorhombic HfO₂ and 13 Å of amorphous SiO₂, with no vacuum. The periodic stack has 13 Å of orthorhombic HfO₂(100), at its own lattice, and 13 Å of amorphous SiO₂, with two abrupt interfaces and no hydrogen. The crystal's longest axis is normal to the interfaces, so it is polarised along them, and not across them. The glass was melted and quenched between the crystal's faces, with springs to keep the crystal whole, on the learned potential NEP89, and then annealed on the learned potential PET-MAD, while a restraint kept the layers from polarising along the normal. This one was chosen from 8 that r²SCAN relaxed, by their energies, gaps, built-in fields and odd coordinations. r²SCAN aged it by keeping whichever of 210 local disturbances lowered it, and relaxed its atoms and its period. It is one model of many possible local structures.", "method": "Plane-wave PAW DFT in our DFT code, with waves that fade out about a cutoff of 510 eV and end at 561, the one k-point (¼, ¼, ¼) and 0.01 eV of Gaussian smearing. The meta-GGA r²SCAN and the screened hybrid HSE06 each relaxed all the atoms, at a fixed lattice. The learned potential PET-MAD, which knows no charge, relaxed 76 starts near this site and proposed 32 forms. Rough neutral single points, and then the relaxed states' orbitals, suggested which charges could be stable with the Fermi level between about -0.3 and 6.3 eV on HSE06's scale below. No charge past ±4 was tried, nor past ±2 in a cell that differs from the clean one only by an O atom or an added H. r²SCAN relaxed the likeliest forms, and some that were built by rule, with the charge +1, 0, −1 or −2. In each charge that it held, it also relaxed any new form among the lowest two that another learned potential found from those forms and 32 or more distortions. That search had two rounds, whose starts and forms are counted together, repeats included. The second had more and other distortions, and handed up to twice as many forms to r²SCAN. HSE06 relaxed the lowest of them and further starts, with the charge +1, 0, −1 or −2. Each charge's lowest state was then solved again, in every functional, with a free spin and a search for lower electronic states. A charge counts only if it stays at the defect. Its periodic images are removed by this study's own solution of Komsa and Pasquarello's model, with a Gaussian charge and a fitted dipole between layers of calculated permittivity, lined up at the far atoms. As a check, HSE06 relaxed each state again in a cell of twice the area, without that search. A layer's band edges are calculated apart, in the same functional on a k-mesh, and lined up by the potential at its inner atoms. They are the bulk material's, and lack a thin layer's confinement, though a monolayer's are those of the lone sheet. A crystal's have r²SCAN's shift from spin–orbit coupling, which nothing else has, and a glass's lie in the tails of its bands. No energy has vibrations or temperature.", "known_errors": "Against 10 measured levels of dangling bonds at Si and SiC under SiO₂, HSE06 was 0.58 eV off on average (28% of the gap). That failed our check, as it did no better between like cases than predicting no change. On Si its +1/0 levels were on average 0.31 eV too low (28%), and its 0/−1 levels 0.13 eV too high (12%). On SiC those of a C adatom over a second-layer C, which may not be the measured centre, were 2.01 eV too high (62%). Against 46 measured levels of main-group defects in bulk crystals, placed in the middle of such stacks' channels, HSE06 gave a value for 43, and was 0.13 eV off on average (7% of the gap). That missed our marks, but beat predicting no change between like cases. Against 24 measured levels of transition metals placed likewise, HSE06 was 0.18 eV off on average (13% of the gap). That passed our check. Against 9 measured levels in insulators, which are less surely assigned, HSE06 gave a value for 7, and was 0.54 eV off on average (8% of the insulator's calculated gap), mostly too low. That missed our marks, but beat predicting no change between like cases. Against 36 measured valence offsets at insulators, HSE06 was 0.73 eV off on average (36% of their size), mostly too low. That missed our marks, but beat predicting no change between like cases. HSE06's isotropic hyperfine couplings were a median of 22% from 9 measured ones. That missed our marks, but beat predicting no change between like cases. This stack's HSE06 barrier for holes from orthorhombic HfO₂ into amorphous SiO₂, as a mean over its interfaces, is 0.52 eV (52%) under the median of 2 laboratories' measurements. A 4×4 k-mesh moved r²SCAN's formation energies of seven defects by up to 0.03 eV (about 1%) in a stack on Si that is 12 Å wide, and a Si vacancy's by 0.18 eV (about 5%) in one of 11 Å. The search for forms had one round unless the method says two, and it can miss a lower one, above all in a glass. After one round, a harder search put some charge over 0.1 eV lower in r²SCAN in 18 of 70 random defects, by 0.55 eV on average (19% of those formation energies) and up to 1.3. After two, a third round did so in 8 of 50 others, by 0.47 eV on average (23% of those formation energies) and up to 1.0. A state with fewer than two unpaired electrons had our DFT code's light search for lower electronic states, and its standard one lowered none of 180 such states. In 139 defects, VASP's r²SCAN levels on the same structures differed by 0.02 eV on average (0.8% of the first layer's HSE06 gap).", "conventions": "Edges, levels and orbitals count from each functional's own valence edge of orthorhombic HfO₂, where that layer comes nearest to the defect. A formation energy has the Fermi level there, and exchanges atoms with O₂ molecules. Atoms keep their numbers in the clean stack. The near atoms' places count from the defect's centre, with z across the layers. Each is at its periodic image nearest that, so a bond may cross the cell's edge. An IAO charge is an atom's charge in our DFT code's intrinsic atomic orbitals. A distortion includes any shift of whole layers against each other, which so small a cell can exaggerate.", "band_edges_eV": {"HSE06": {"orthorhombic HfO₂": {"valence": 0.0, "conduction": 6.03}, "amorphous SiO₂": {"valence": -0.4, "conduction": 7.08}}, "HISS": {"orthorhombic HfO₂": {"valence": 0.0, "conduction": 6.91}, "amorphous SiO₂": {"valence": -0.42, "conduction": 8.12}}, "TASK": {"orthorhombic HfO₂": {"valence": 0.0, "conduction": 5.81}, "amorphous SiO₂": {"valence": -0.37, "conduction": 8.12}}, "r²SCAN": {"orthorhombic HfO₂": {"valence": 0.0, "conduction": 4.89}, "amorphous SiO₂": {"valence": -0.32, "conduction": 6.05}}, "G₀W₀ from HSE06, in the bulk crystal, on HSE06's scale, with no like correction to the defect's levels": {"known_error": "G₀W₀'s edges aren't shown to be better than the hybrids'. It has no vertex terms or vibrations, its gap of Si is 1.41 eV, or 26% over the 1.12 measured at room temperature, and a start from r²SCAN made seven crystals' gaps 6 to 15% narrower.", "orthorhombic HfO₂": {"valence": -0.82, "conduction": 6.08}}}, "lowest held charges as the Fermi level rises through the gap of orthorhombic HfO₂": {"HSE06": ["0", "−2"], "HISS": ["0", "−2"], "TASK": ["0", "−2"], "r²SCAN": ["0", "−2"]}, "charge_transition_levels": [{"charges": "0/−1", "eV": {"HSE06": 2.9, "HISS": 3.59, "TASK": 2.05, "r²SCAN": 1.87}, "against orthorhombic HfO₂": {"in the gap": ["HSE06", "HISS", "TASK", "r²SCAN"]}, "in_HSE06": {"both_charges_can_be_the_lowest": false, "mass_weighted_distortion_angstrom_root_u": 4.5, "note": "The two charges differ in their bonds, so the distortion and any relaxation energy include that rebonding, which may have a barrier.", "from the edges of orthorhombic HfO₂, eV": {"over_valence": 2.9, "under_conduction": 3.13}, "from the edges of amorphous SiO₂, eV": {"over_valence": 3.3, "under_conduction": 4.17}, "at the fixed atoms of charge −1": {"vertical_level_eV": 0.21, "relaxation_energy_eV": 2.69}, "eV in a cell of twice the area": 2.89}}, {"charges": "0/−2", "eV": {"HSE06": 2.37, "HISS": 2.96, "TASK": 1.61, "r²SCAN": 1.52}, "against orthorhombic HfO₂": {"in the gap": ["HSE06", "HISS", "TASK", "r²SCAN"]}, "in_HSE06": {"both_charges_can_be_the_lowest": true, "mass_weighted_distortion_angstrom_root_u": 7.8, "note": "The two charges differ in their bonds, so the distortion and any relaxation energy include that rebonding, which may have a barrier.", "from the edges of orthorhombic HfO₂, eV": {"over_valence": 2.37, "under_conduction": 3.67}, "from the edges of amorphous SiO₂, eV": {"over_valence": 2.76, "under_conduction": 4.71}, "eV in a cell of twice the area": 2.35}}, {"charges": "−1/−2", "eV": {"HSE06": 1.83, "HISS": 2.33, "TASK": 1.18, "r²SCAN": 1.16}, "against orthorhombic HfO₂": {"in the gap": ["HSE06", "HISS", "TASK", "r²SCAN"]}, "in_HSE06": {"both_charges_can_be_the_lowest": false, "mass_weighted_distortion_angstrom_root_u": 3.5, "from the edges of orthorhombic HfO₂, eV": {"over_valence": 1.83, "under_conduction": 4.2}, "from the edges of amorphous SiO₂, eV": {"over_valence": 2.22, "under_conduction": 5.25}, "at the fixed atoms of charge −1": {"vertical_level_eV": 3.73, "relaxation_energy_eV": 1.91}, "at the fixed atoms of charge −2": {"vertical_level_eV": 0.43, "relaxation_energy_eV": 1.4}, "eV in a cell of twice the area": 1.82}}], "U = E(q+1) + E(q−1) − 2E(q), in eV, by q": {"−1": {"HSE06": -1.08, "HISS": -1.26, "TASK": -0.87, "r²SCAN": -0.71}}, "charge_states": [{"charge": "0", "formation_energy_eV": {"HSE06": 1.71, "HISS": 1.7, "r²SCAN": 1.51}, "in_HSE06": {"net_spin_moment_mu_B": 0, "atoms": [{"atom": "O262", "bonds_angstrom": {"O54": 1.419, "Hf27": 2.062, "Hf18": 2.123, "Hf23": 2.815}, "bond_angles_degrees": [74.7, 85.4, 99.0, 109.5, 152.2, 159.5], "iao_charge": -0.39}, {"atom": "Hf18", "bonds_angstrom": {"O102": 2.027, "O99": 2.071, "O262": 2.123, "O112": 2.146, "O72": 2.147, "O62": 2.169, "O86": 2.205}, "iao_charge": 1.53, "iao_charge_in_the_clean_stack": 1.56}, {"atom": "O54", "bonds_angstrom": {"O262": 1.419, "Hf22": 2.103, "Hf27": 2.172, "Hf11": 2.563}, "bond_angles_degrees": [66.3, 104.9, 107.3, 116.5, 117.1, 141.0], "iao_charge": -0.39, "iao_charge_in_the_clean_stack": -0.79}], "new_bonds_angstrom": {"Hf11–O54": 2.56, "Hf18–O262": 2.12, "Hf23–O262": 2.82, "Hf27–O262": 2.06, "O54–O262": 1.42}, "broken_bonds_angstrom": {"Hf18–O54": 2.92}, "largest_move_of_a_host_atom_angstrom": {"within 5 Å": 0.76, "beyond": 0.1}, "included_correction_for_periodic_images_eV": 0.0, "near_atoms_angstrom": {"O262": [0.0, 0.0, 0.0], "O54": [0.96, 1.03, 0.17], "Hf27": [1.55, -0.87, 1.05], "Hf18": [-1.1, 0.35, -1.78], "O86": [-0.99, -1.78, -1.23], "O57": [-0.21, -2.1, 1.5], "O72": [-1.41, 2.12, -0.61], "O99": [0.82, 0.47, -2.56], "O62": [-2.73, -0.08, -0.43], "Hf23": [-2.05, -1.83, 0.63], "O81": [0.91, 0.31, 2.74], "Hf22": [0.23, 2.92, 0.72], "O69": [1.82, -2.38, -0.41], "O78": [3.01, -0.17, -0.55], "O61": [-1.16, 2.06, 2.0], "O73": [-2.3, -0.21, 2.2], "Hf29": [-2.92, 1.48, 0.98], "Hf11": [2.55, 1.48, -1.79], "O102": [-2.53, -0.32, -3.05], "O112": [-1.35, 1.88, -3.27]}}, "change of HSE06's formation energy in a cell of twice the area, eV": -0.02, "higher_forms_without_the_electronic_search": {"HSE06": [{"eV_higher": 0.18, "net_spin_moment_mu_B": 0, "new_bonds_angstrom": {"Hf23–O262": 2.14, "Hf27–O262": 2.07, "Hf28–O57": 2.68, "O57–O262": 1.42}, "broken_bonds_angstrom": {"Hf27–O57": 2.98}}], "r²SCAN": [{"eV_higher": 0.18, "net_spin_moment_mu_B": 0, "new_bonds_angstrom": {"Hf23–O262": 2.14, "Hf27–O262": 2.07, "Hf28–O57": 2.65, "O57–O262": 1.45}, "broken_bonds_angstrom": {"Hf27–O57": 3.01}}, {"eV_higher": 0.36, "net_spin_moment_mu_B": 0, "new_bonds_angstrom": {"Hf11–O54": 2.06, "Hf18–O262": 2.12, "Hf22–O262": 2.26, "Hf26–O89": 2.74, "Hf27–O262": 2.01, "O54–O89": 1.45}, "broken_bonds_angstrom": {"Hf22–O89": 2.89, "Hf27–O54": 3.67}}, {"eV_higher": 0.62, "net_spin_moment_mu_B": 0, "new_bonds_angstrom": {"Hf23–O262": 2.17, "Hf29–O262": 2.36, "Hf38–O262": 2.24, "Hf49–O250": 2.56, "O73–O262": 1.46}, "broken_bonds_angstrom": {"Hf23–O73": 3.25, "Hf34–O115": 3.14, "Hf49–O205": 2.91}}]}}, {"charge": "−1", "formation_energy_eV": {"HSE06": 4.61, "HISS": 5.29, "r²SCAN": 3.38}, "in_HSE06": {"net_spin_moment_mu_B": 1, "atoms": [{"atom": "O262", "bonds_angstrom": {"Hf27": 2.054, "Hf18": 2.089, "Hf23": 2.343}, "bond_angles_degrees": [94.5, 108.9, 134.4], "iao_charge": -0.62}, {"atom": "O54", "bonds_angstrom": {"Hf22": 2.068, "Hf27": 2.092, "Hf11": 2.306}, "bond_angles_degrees": [110.8, 113.4, 134.9], "iao_charge": -0.56, "iao_charge_in_the_clean_stack": -0.79}, {"atom": "Hf18", "bonds_angstrom": {"O102": 2.055, "O99": 2.059, "O262": 2.089, "O72": 2.145, "O62": 2.188, "O112": 2.199, "O86": 2.206}, "iao_charge": 1.54, "iao_charge_in_the_clean_stack": 1.56}], "new_bonds_angstrom": {"Hf11–O54": 2.31, "Hf18–O262": 2.09, "Hf23–O262": 2.34, "Hf27–O262": 2.05}, "broken_bonds_angstrom": {"Hf18–O54": 3.0}, "largest_move_of_a_host_atom_angstrom": {"within 5 Å": 0.97, "beyond": 0.12}, "hirshfeld_spins": {"O54": 0.48, "O262": 0.38}, "hyperfine_couplings_MHz": [{"atom": "O54", "isotope": "O-17", "isotropic": -73.8, "principal_values": [-246.5, 12.1, 13.1]}, {"atom": "O262", "isotope": "O-17", "isotropic": -88.9, "principal_values": [-226.3, -20.5, -20.0]}, {"atom": "O51", "isotope": "O-17", "isotropic": -5.3, "principal_values": [-14.4, -0.8, -0.6]}, {"atom": "O86", "isotope": "O-17", "isotropic": -3.8, "principal_values": [-12.2, 0.3, 0.4]}], "localised_orbitals": [{"eV": 0.33, "spin": "up", "filling": 1.0, "share_on_the_near_atoms": 0.76, "largest_shares": {"O262": 0.29, "O54": 0.21, "O86": 0.15, "O51": 0.05}}, {"eV": 0.34, "spin": "down", "filling": 1.0, "share_on_the_near_atoms": 0.69, "largest_shares": {"O262": 0.25, "O86": 0.22, "O54": 0.13, "O51": 0.1}}, {"eV": 3.47, "spin": "down", "filling": 0.0, "share_on_the_near_atoms": 0.89, "largest_shares": {"O54": 0.41, "O262": 0.33}}], "included_correction_for_periodic_images_eV": 0.0, "near_atoms_angstrom": {"O262": [-0.38, -0.16, 0.22], "O54": [1.18, 1.09, 0.12], "Hf27": [1.42, -0.81, 0.97], "Hf18": [-1.08, 0.31, -1.7], "O86": [-1.07, -1.86, -1.32], "O72": [-1.44, 2.12, -0.6], "O99": [0.82, 0.36, -2.51], "O57": [-0.22, -2.22, 1.5], "Hf23": [-2.0, -1.81, 0.6], "O62": [-2.83, -0.08, -0.46], "O81": [0.9, 0.34, 2.74], "Hf22": [0.26, 2.85, 0.7], "O69": [1.77, -2.35, -0.44], "O78": [3.05, -0.21, -0.56], "O61": [-1.16, 2.07, 2.02], "O73": [-2.33, -0.2, 2.22], "Hf11": [2.51, 1.43, -1.73], "Hf29": [-2.92, 1.47, 0.97], "O102": [-2.51, -0.32, -3.03], "O112": [-1.32, 1.87, -3.23]}}, "change of HSE06's formation energy in a cell of twice the area, eV": -0.03, "higher_forms_without_the_electronic_search": {"r²SCAN": [{"eV_higher": 0.13, "net_spin_moment_mu_B": 1, "new_bonds_angstrom": {"Hf23–O262": 2.06, "Hf28–O262": 2.26, "Hf32–O262": 2.06, "Hf38–O57": 2.57}, "broken_bonds_angstrom": {"Hf32–O57": 2.88}}, {"eV_higher": 0.26, "net_spin_moment_mu_B": 1, "new_bonds_angstrom": {"Hf18–O262": 2.07, "Hf22–O262": 2.15, "Hf25–O54": 2.82, "Hf27–O262": 2.05, "Hf31–O54": 2.19, "Hf37–O51": 2.68}, "broken_bonds_angstrom": {"Hf18–O54": 4.25}}]}}, {"charge": "−2", "formation_energy_eV": {"HSE06": 6.44, "HISS": 7.62, "r²SCAN": 4.55}, "in_HSE06": {"net_spin_moment_mu_B": 0, "atoms": [{"atom": "O262", "bonds_angstrom": {"Hf27": 2.062, "Hf18": 2.079, "Hf23": 2.101}, "bond_angles_degrees": [99.2, 113.6, 122.5], "iao_charge": -0.75}, {"atom": "Hf18", "bonds_angstrom": {"O99": 2.062, "O102": 2.075, "O262": 2.079, "O72": 2.135, "O86": 2.188, "O62": 2.201, "O112": 2.259}, "iao_charge": 1.54, "iao_charge_in_the_clean_stack": 1.56}, {"atom": "O54", "bonds_angstrom": {"Hf22": 2.026, "Hf27": 2.044, "Hf11": 2.115}, "bond_angles_degrees": [113.9, 117.5, 128.5], "iao_charge": -0.73, "iao_charge_in_the_clean_stack": -0.79}], "new_bonds_angstrom": {"Hf11–O54": 2.12, "Hf18–O262": 2.08, "Hf23–O262": 2.1, "Hf27–O262": 2.06}, "broken_bonds_angstrom": {"Hf18–O54": 2.98}, "largest_move_of_a_host_atom_angstrom": {"within 5 Å": 1.05, "beyond": 0.14}, "localised_orbitals": [{"eV": 0.45, "spin": "both", "filling": 1.0, "share_on_the_near_atoms": 0.69, "largest_shares": {"O262": 0.28, "O86": 0.18, "O54": 0.12, "O51": 0.06}}, {"eV": 0.74, "spin": "both", "filling": 1.0, "share_on_the_near_atoms": 0.78, "largest_shares": {"O262": 0.3, "O54": 0.28, "O86": 0.08, "O51": 0.05}}], "included_correction_for_periodic_images_eV": 0.02, "near_atoms_angstrom": {"O262": [-0.61, -0.26, 0.32], "O54": [1.26, 1.1, 0.04], "Hf27": [1.31, -0.74, 0.92], "Hf18": [-1.07, 0.27, -1.63], "O86": [-1.09, -1.9, -1.38], "O72": [-1.44, 2.1, -0.6], "O99": [0.79, 0.31, -2.51], "Hf23": [-1.99, -1.82, 0.58], "O57": [-0.23, -2.31, 1.49], "Hf22": [0.3, 2.77, 0.66], "O81": [0.88, 0.36, 2.72], "O69": [1.74, -2.33, -0.47], "O62": [-2.91, -0.08, -0.48], "O61": [-1.16, 2.07, 2.01], "O78": [3.08, -0.24, -0.56], "O73": [-2.37, -0.19, 2.27], "Hf11": [2.47, 1.39, -1.67], "Hf29": [-2.9, 1.44, 0.97], "O102": [-2.5, -0.33, -3.01], "O112": [-1.31, 1.86, -3.22]}}, "change of HSE06's formation energy in a cell of twice the area, eV": -0.04, "higher_forms_without_the_electronic_search": {"HSE06": [{"eV_higher": 0.17, "net_spin_moment_mu_B": 0, "new_bonds_angstrom": {"Hf11–O54": 2.79, "Hf23–O262": 2.08, "Hf27–O262": 2.02, "Hf28–O57": 2.09, "Hf38–O262": 2.27}, "broken_bonds_angstrom": {"Hf27–O57": 3.13}}], "r²SCAN": [{"eV_higher": 0.18, "net_spin_moment_mu_B": 0, "new_bonds_angstrom": {"Hf11–O54": 2.82, "Hf23–O262": 2.08, "Hf27–O262": 2.02, "Hf28–O57": 2.09, "Hf32–O262": 2.75, "Hf38–O262": 2.28}, "broken_bonds_angstrom": {"Hf27–O57": 3.15}}]}}], "to_add_to_HSE06's_formation_energies_eV": {"with O from orthorhombic HfO₂ that is in equilibrium with the element Hf": 5.42}, "charges_tried_and_not_held": {"HSE06": {"+1": "the charge or a change of bonds went elsewhere in the stack"}, "r²SCAN": {"+1": "a hole lay in the stack's own filled states, wholly or in part"}}, "agreement_of_the_functionals": {"formation_energies_of_one_sign": "3 of 3"}, "run_times": ["r²SCAN relaxation in our DFT code (261 atoms): 95 s on 16 vCPUs (AMD EPYC).", "search of the defect's forms with the learned potential PET-MAD, 2 runs (262 atoms): 334 to 388 s each on 16 vCPUs (AMD EPYC, Intel Xeon).", "r²SCAN single point with a search for lower states in our DFT code (261 atoms): 261 s on 16 vCPUs (AMD EPYC).", "r²SCAN rough single points on the proposed forms in our DFT code, 8 runs (262 atoms): 245 to 362 s each on 16 vCPUs (AMD EPYC 9755, Intel Xeon 6975P-C).", "r²SCAN relaxation in our DFT code, 27 runs (261 to 262 atoms): 13 to 36 s each on one H100.", "relaxations with a learned potential, and not DFT, 6 runs (262 atoms): 9 to 20 s each on one shared H100.", "r²SCAN single point with a search for lower states in our DFT code, 3 runs (262 atoms): 17 to 18 s each on one H100.", "HSE06 relaxation in our DFT code (261 atoms): 481 s on 32 vCPUs (AMD EPYC).", "HSE06 single point with a search for lower states in our DFT code (261 atoms): 63 s on one H200.", "HSE06 relaxation in our DFT code, 10 runs (262 to 523 atoms): 19 to 146 s each on one H100.", "HSE06 single point with a search for lower states in our DFT code, 6 runs (262 atoms): 56 to 286 s each on one H100.", "HISS single point with a search for lower states in our DFT code, 3 runs (262 atoms): 76 to 79 s each on one H100.", "HISS single point with a search for lower states in our DFT code (261 atoms): 75 s on one H200.", "TASK single point with a search for lower states in our DFT code, 3 runs (262 atoms): 18 s each on one H100.", "TASK single point with a search for lower states in our DFT code (261 atoms): 414 s on 16 vCPUs (AMD EPYC).", "HSE06 relaxation in our DFT code (522 atoms): 42 s on one H200."]}